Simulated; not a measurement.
{"formula": "MnCoP6", "space_group": "C2/m", "property": "magnetocrystalline anisotropy and orbital moments", "method": {"name": "r²SCAN with spin–orbit coupling, in the projected form, by second variation, summed by tetrahedra, without the spins' canting", "program": "dft", "known_error": "On 20 ferromagnetic metals in our tests, given their measured structures and orders, it had the measured easy direction for 16 and the anisotropy constant within a factor of two for 10, but another order can reverse its sign. r²SCAN has no unique form for spins that can tilt. On 60 random magnets with small cells, in the DFT code but with smearing, older PAW data and coarser k-meshes, the spin–orbit part in its multicollinear form, which we trust less, differed from the projected form's by a median of 21%, and had the other sign for 6."}, "notes": ["The anisotropy is for 0 K, and includes the dipolar energy. We haven't tested the orbital moments against measurements.", "An element's sites are numbered as they come in the structure.", "The remaining notes are on the crystal's structure and ground state.", "r²SCAN puts the magnetic metals Cr, Fe and Co too low in energy beside many of their compounds, so one that has been made can seem unstable, most of all where that element is among its competing phases.", "r²SCAN can give a metal moments that are too large, or that the real one lacks, and can choose the wrong order."], "values": {"anisotropy_constant_MJ_per_m3": 0.13, "anisotropy_energy_meV_per_magnetic_atom": 0.097, "easy_axis": "[3 0 −4]", "hard_axis": "[0.70 0 1]", "direction_is_clear_of_the_k_point_error": true, "spin_magnetisation_T": 0.19, "orbital_moments_μB": {"spins along [3 0 −4]": {"Mn": 0.023, "Co": 0.002}, "spins along b": {"Mn": 0.019, "Co": 0.003}}}, "structure": {"cell": {"a": 10.991, "b": 7.777, "c": 7.865, "beta": 134.49}, "sites": [["Mn", "4e", 0.25, 0.25, 0], ["Co", "4f", 0.25, 0.25, 0.5], ["P", "4i", 0.1429, 0, 0.7824], ["P", "4i", 0.1529, 0, 0.5081], ["P", "8j", 0.0067, 0.357, 0.3592], ["P", "8j", 0.1427, 0.1499, 0.1493]], "relaxed_in": "r²SCAN", "starting_structure": "a calculated one from the Alexandria database"}, "ground_state": {"method": "r²SCAN", "program": "dft", "energy_above_hull_meV_per_atom": 63, "magnetic_order": "ferromagnetic"}, "notes_on_the_results": {"notes": ["Spin–orbit coupling is added to the collinear state by second variation. In r²SCAN the spin moments within atomic spheres are Mn 2.06, Co −0.14, P1 −0.05 μB.", "The easiest direction is [3 0 −4]. Spins along b cost 0.097 meV per magnetic atom more, and along [0.70 0 1], the hardest, 0.157. The barrier between the first two is K = 0.129 MJ/m³, to within about 0.008 from the k-points and how they are summed.", "In meV per magnetic atom, the energy along b less that along [3 0 −4] is made of +0.094 from spin–orbit coupling in second variation with smearing, +0.012 from removing the smearing and −0.010 from the dipolar fields between the atoms (without a sample's shape). Half the change in each element's spin–orbit energy is Mn +0.079, Co +0.008, P +0.008. That splits what two elements cause together equally between them, and would add up to the first part if second order were exact.", "Orbital moments are means over a site's atoms, projected on orthogonalised (Löwdin) atomic orbitals, in second variation, and positive where parallel to the atom's spin.", "The anisotropy field 2|K|/M would be 1.73 T and the hardness 2.15, but no field, magnetic hardness or energy product is given as a value where μ₀M is under 0.2 T.", "The dipolar part is summed over the spin density of the run without spin–orbit coupling. It leaves out each atom's field on itself, taking an atom to be all the points that lie nearest to it.", "In its projected form, r²SCAN sees the spin density only along the direction that is being tested, so a tilt of the spins away from that direction has no exchange field. Symmetry lets the spins cant when they lie along some of these directions. The projected form leaves out the energy of that canting, which can exceed the whole anisotropy, and reverse its sign.", "The finest k-mesh has 1,440 points. The directions' energies are summed on it by tetrahedra, which have no smearing but converge more slowly with the k-mesh. The density, the spin and orbital moments and the elements' shares have a Gaussian smearing of 0.1 eV. The PAW data and the cutoff, of 561 eV, are the defaults of the DFT code."]}, "run_times": {"this_property": ["r²SCAN single point (16 atoms, 180 k-points, spin-polarised): 38 s on 8 vCPUs (Intel Xeon).", "NumPy and SciPy, dipolar sum over the spin density: 7 s on 8 vCPUs (Intel Xeon).", "r²SCAN single point with force-theorem magnetic anisotropy, continued from the converged state (16 atoms, 180 k-points, 1,440-point k-mesh for the non-self-consistent bands, spin-polarised): 3.9 min on 8 vCPUs (Intel Xeon).", "Together these used 37 vCPU-minutes."]}}